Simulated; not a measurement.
{"formula": "KNa3Al4Se6", "space_group": "C2/m", "property": "effective masses", "method": {"name": "r²SCAN+rVV10 without spin–orbit coupling or phonons, as the bare bands' conductivity masses, averaged over each edge's carriers at 300 K", "program": "The DFT code and BoltzTraP2 26.3.1", "known_error": "In our tests against HSE06 with spin–orbit coupling, r²SCAN's mean masses were 8% off for the electrons of 12 semiconductors and 13% off for the holes of nine, which were mostly too light."}, "notes": ["A carrier's mass is the harmonic mean over directions.", "The distance to the next band is the least at one k-point, among the states within 0.1 eV of the edge.", "Coordinates of k are in the reciprocal axes of the conventional cell.", "The remaining notes are on the crystal's structure and ground state.", "The gap in r²SCAN+rVV10 is typically 20 to 30% too narrow, by our tests."], "values": {"electron_mass_mₑ": 0.54, "electron_masses_by_direction_mₑ": {"at 5° from [101]": 0.36, "at 19° from [10−1]": 0.64, "along b": 0.79}, "electron_density_of_states_mass_mₑ": 1.0, "effective_density_of_conduction_states_at_300_K_per_cm3": 2.6e+19, "conduction_bottom_at": "zone-boundary point k = (0.5, 0.5, −0.5)", "distance_to_the_next_conduction_band_eV": 0.43, "hole_mass_mₑ": 0.65, "hole_masses_by_direction_mₑ": {"normal to the ab plane": 0.26, "along a": 2.6, "along b": 3.0}, "hole_density_of_states_mass_mₑ": 1.4, "effective_density_of_valence_states_at_300_K_per_cm3": 4.3e+19, "valence_top_at": "zone-boundary point k = (0, 0, 0.5)", "distance_to_the_next_valence_band_eV": 0.97}, "structure": {"cell": {"a": 6.882, "b": 11.913, "c": 8.76, "beta": 105.22}, "sites": [["K", "2a", 0, 0, 0], ["Na", "2d", 0, 0.5, 0.5], ["Na", "4h", 0, 0.158, 0.5], ["Al", "8j", 0.0499, 0.3324, 0.1518], ["Se", "4i", 0.2636, 0, 0.7299], ["Se", "8j", 0.2319, 0.323, 0.7273]], "relaxed_in": "r²SCAN+rVV10", "starting_structure": "a calculated one, made by putting other elements into a structure from the Materials Project or the Crystallography Open Database and relaxing it with the learned potential PET-OMat"}, "ground_state": {"method": "r²SCAN+rVV10", "program": "dft", "energy_above_hull_meV_per_atom": 14, "magnetic_order": "none"}, "run_times": {"this_property": ["r²SCAN+rVV10 single point with band energies, 5 runs (14 atoms, 30 k-points): from 7 s (bands at 55 k-points) to 59 s (bands at 320 k-points) on 16 vCPUs (Intel Xeon), summing to 2.5 min.", "BoltzTraP2, band interpolation and Boltzmann transport (14 atoms, 3 bands, 547 irreducible k-points): 6 s on 4 vCPUs (AMD EPYC).", "Together these used 40 vCPU-minutes."]}}